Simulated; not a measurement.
{"material": "amorphous Ge₂₈Sb₂₇Te₂₃Se₂₂", "family": "selector and phase-change alloys", "design": {"base": "Se", "second": "Ge", "second_percent": 28, "third": "Te", "third_percent": 23, "fourth": "Sb", "fourth_percent": 27}, "nominal_atomic_percent": {"Ge": 28.0, "Sb": 27.0, "Se": 22.0, "Te": 23.0}, "method": "A learned potential (a NEP) cooled 6 melts of about 100 atoms (starting temperature 1200 K) at 0.7 K/ps, under 0.3 GPa, and another, PET-MAD, annealed them. r²SCAN+rVV10 then relaxed each glass's atoms and volume at 0 K. The melts were cooled under a load, which was chosen to bring six trial glasses near their measured densities. So fast a quench leaves more disorder than a real glass has, and the composition may really crystallise or unmix. The cells were relaxed in r²SCAN+rVV10 at one k-point, without spin, first by VASP and then more tightly by our DFT code, which moved a cell's atoms by up to 0.20 Å. The density, the neighbours, the spectrum and HSE06's levels are our DFT code's, of the cells as it left them. The moduli, the formation energy and any dielectric constant are VASP's, of the cells as VASP had left them. A cell counts as relaxed if no force is over 0.15 eV/Å. A learned potential proposes how the ions follow a strain or a field, and directions in which it slides are pinned. That can leave one cell's modulus a fifth too high. The moduli are Voigt's averages, an upper bound. Neighbours are counted within 0.4 Å of the sum of their covalent radii but not across four-membered rings, and their means are over the atoms. The mean bond length averages each kind of bond's median. The formation energy is from the elements' crystals and molecules, whose runs had their own cutoff and k-meshes, with no correction. The electrons' responses are plain r²SCAN's. The spectrum is our DFT code's, of independent electrons on a 2×2×2 mesh, with the empty bands raised by HSE06's shift. Tauc's line is fitted where α is 100,000 to 400,000 per cm. The index is at 1550 nm, from that spectrum alone. The index leaves out the defects' absorption, below the Tauc gap or under 0.25 eV in r²SCAN. A nearly gapless cell's index can be a fifth from the others'. In plain r²SCAN the mean gap of the cells is 0.49 eV at Γ, but 0.22 eV on the spectrum's mesh, so a gap at Γ can overstate a cell's band gap.", "check_against_measurements": {"summary": "Against measurements on chalcogenide films and glasses, this method's mean error, and its root-mean-square error in a change, were: density 3% low and 4% (32 cases, and 1 with no value); Young's modulus 14% low and 20% (32 cases); index 7% high and 11% (18 cases); dielectric constant κ 4% high and 24% (8 cases, and 2 with no value); Tauc gap 22% low and 29% (27 cases). Over amorphous materials of all sorts, they were 1% high and 2% for 50 bond lengths, and 1% high and 13% for 53 coordination numbers. Between like materials the Tauc gap did no better than predicting no change. There were too few cases to judge dielectric constant κ. No formation energy or thermal conductivity was compared. The check didn't have our DFT code's relaxation, spectra and levels, so the errors with those are untested.", "properties": {"density": {"bar": "met", "least_change_taken_as_resolved": "10%"}, "Young's modulus": {"bar": "missed, with an error in a change of 20%, against a bar of 13% and 44% for predicting no change", "least_change_taken_as_resolved": "22%"}, "refractive index": {"bar": "missed, with an error in a change of 11%, against a bar of 3.5% and 22% for predicting no change", "least_change_taken_as_resolved": "13%"}, "mean bond length": {"bar": "missed, with an error in a change of 2.7% among films, against a bar of 2% and 22% for predicting no change", "least_change_taken_as_resolved": "4%"}, "mean coordination number": {"bar": "missed, with an error in a change of 13% (15% among films), against a bar of 10% and 69% for predicting no change", "least_change_taken_as_resolved": "17%"}}, "failed": {"Tauc gap, between like materials": "an error in a change of 29%, against a bar of 9% and 24% for predicting no change"}}, "density_g_per_cm3": {"mean": 5.478, "standard_error": 0.021, "cells": 6}, "youngs_modulus_gpa": null, "refractive_index": {"mean": 4.644, "standard_error": 0.098, "cells": 6}, "tauc_gap_ev": {"mean": 0.505, "standard_error": 0.074, "cells": 6}, "mean_coordination": {"mean": 2.9, "standard_error": 0.014, "cells": 6}, "mean_bond_length_angstrom": {"mean": 2.671, "standard_error": 0.006, "cells": 6}, "formation_energy_ev_per_atom": {"mean": -0.01, "standard_error": 0.003, "cells": 6}, "reuss_lower_bound_on_youngs_modulus_gpa": null, "neighbours": {"Ge": {"Ge": {"number": 0.726, "median_distance_angstrom": 2.536}, "Sb": {"number": 0.643, "median_distance_angstrom": 2.712}, "Se": {"number": 1.185, "median_distance_angstrom": 2.449}, "Te": {"number": 1.071, "median_distance_angstrom": 2.683}}, "Sb": {"Ge": {"number": 0.667, "median_distance_angstrom": 2.712}, "Sb": {"number": 1.012, "median_distance_angstrom": 2.923}, "Se": {"number": 0.593, "median_distance_angstrom": 2.641}, "Te": {"number": 0.889, "median_distance_angstrom": 2.869}}, "Se": {"Ge": {"number": 1.508, "median_distance_angstrom": 2.449}, "Sb": {"number": 0.727, "median_distance_angstrom": 2.641}}, "Te": {"Ge": {"number": 1.304, "median_distance_angstrom": 2.683}, "Sb": {"number": 1.043, "median_distance_angstrom": 2.869}}}, "spectrum": {"note": "Near and below the gap it includes the defect states that so fast a quench leaves. There one cell's transition can dominate, and so coarse a mesh can exaggerate it. Points that those lowest transitions dominate are left out.", "photon_energy_ev": [1.0, 1.5, 2.0, 2.5, 3.0, 3.5], "epsilon_2": [8.292, 12.203, 14.863, 16.536, 16.46, 15.483]}, "each_cells_hse06_gap_between_levels_at_gamma_ev": [0.75, 0.593, 0.896, 0.527, 0.552, 0.796], "hse06_shift_of_the_spectrum_ev": 0.26, "each_cells_refractive_index": [4.699, 4.457, 4.47, 5.025, 4.778, 4.469], "notes_on_the_results": {"why_null": "Values of youngs_modulus_gpa and reuss_lower_bound_on_youngs_modulus_gpa that aren't known to be sound are left out.", "remarks": ["Cell 1 gave no response to a field. As VASP had left it, its Born charges missed their sum rule by over 0.1 e an atom, as a stalled run's can, and it is left out.", "Cell 2 gave no response to a field. As VASP had left it, its gap in r²SCAN is under 0.25 eV, which is too narrow for a finite field.", "Cell 4 gave no response to a field. The electrons didn't reach self-consistency.", "HSE06's highest filled and lowest empty levels at Γ may be a defect's.", "HSE06's shift is how much further apart it puts the six levels on each side of the gap, on average, than r²SCAN does.", "Tauc's line is fitted to the cells' mean r²SCAN spectrum of independent electrons, raised by HSE06's shift, where α is 100,000 to 400,000 cm⁻¹.", "The cells that have a spectrum have a mean density of 5.478 g/cm³.", "These cells' mean spectrum absorbs at the index's wavelength (α is about 50,000 cm⁻¹), so that figure is the real part."]}, "run_times": ["melt and quench on a learned NEP in LAMMPS, and an anneal on PET-MAD-S 1.6, 6 runs (96 to 104 atoms): 883 to 1,253 s each on 4 vCPUs (AMD EPYC).", "r²SCAN+rVV10 relaxation in our DFT code, 6 runs (96 to 104 atoms): 75 to 180 s each on 8 vCPUs (AMD EPYC, Intel Xeon).", "r²SCAN optical spectrum and HSE06 levels in our DFT code, 6 runs (96 to 104 atoms): 120 to 249 s each on 16 vCPUs (AMD EPYC, Intel Xeon)."]}